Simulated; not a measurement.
{"property": "binding energies and charge levels of a defect pair", "host": "zinc-blende GaP", "formula": "GaP", "space_group": "F-43m", "defect": "Cd on a site of Ga next to N on a site of P", "symbol": "Cd_Ga–N_P", "method": "The defects' values and the gaps are calculated by DFT, and not measured. The main ones are the hybrid HSE06's, with r²SCAN's beside them where those were obtained. The program is the DFT code, a plane-wave PAW code, at 420 eV, with one mean-value k-point in each supercell. In every functional the cell is held at r²SCAN's lattice, and the host's sites and the distances between them are r²SCAN's. At each charge r²SCAN relaxed many starts in the small cell (sites, bonds made or broken, spins and random moves), and the best of those in the main cell. HSE06 then relaxed the best few at the charges that might be stable, with further starts where a carrier might settle on one atom. In the main cell the lowest states' energies add r²SCAN's change from that k-point to a 2×2×2 mesh. Charged cells have Kumagai and Oba's correction (Phys. Rev. B 89, 195205), by our own code, with the static permittivity. Band edges are the perfect crystal's in the same functional, a hybrid's from a coarse mesh plus r²SCAN's change to a fine one, and they aren't shifted to the measured gap. As a check of the size, r²SCAN's lowest structures were relaxed again in the large cell. There is no spin–orbit coupling, dispersion term or vibrational energy. Each run's spin is collinear and fixed. Open shells with no net spin were tried only on dangling bonds in a covalent crystal, or where some moments had turned over by themselves. Holes on separate anions were mostly tried only with parallel spins, so their net spin is undecided.", "known_error": "Against 60 measured levels of pairs, most of them in Si and none a deep one in an oxide, this method's HSE06 missed by 0.09 eV on average and by at most 0.42, so close levels or spins may be in the wrong order, and 14 of the 60 came out metastable or at or beyond a band's edge. Against 18 measured binding energies HSE06 missed by 0.21 eV on average and by at most 0.74, nearly always binding too strongly. Other functionals' values weren't checked against measurements. Levels in wide-gap oxides and nitrides are probably less sure, since they move with the share of exact exchange. The large cell moved about 95% of r²SCAN's levels and bindings by 0.09 eV or less, though it tends to move a layered host's further. Searching 61 defects again, with three times the random moves, found a lower state in HSE06 for 5 of them, by 0.2 to 0.5 eV, and at 7 of 183 stable charges.", "definitions": "The two parts are nearest neighbours of their kinds of site, and an interstitial lies beside its partner or on an atom beside it. A binding energy is the separate parts' energy less the pair's, so it's positive where they attract. At a fixed charge the parts share it in the cheapest way that their counted states allow, which may leave a hole (h⁺) or an electron (e⁻) to the crystal. At a given Fermi level each has its own stable charge, and electrons come and go at that level. A neutral defect is the lowest of its neutral state and its charged ones with their carriers given to the crystal, at the band's edge or self-trapped. Each charge has the lowest sites, shape and spin that were found for it, so a level may join states on unlike sites. Levels are thermodynamic. Stable charges, structures and unlabelled values are HSE06's. A level at or just beyond an edge is of a localised state, and may lie inside the real gap, above all where HSE06's is too narrow. Another functional's values are for the same charges, from its own valence band, and may lie outside its own gap. They're left out where no such state was obtained in it, or its lowest isn't counted. A state isn't counted if a carrier has over 30% of its weight spread on the far half of the atoms, so shallow, hydrogen-like levels are missing, and such a donor or acceptor shows as charged across the gap. Nor is one in which the host breaks down at an extreme charge, by joining its anions with more holes than the parts bring or by further atoms leaving their sites, though most that have a milder charge's shape do count, as do most pairs with v_O at +2. Such states weren't searched in full. A state's energy is its cell's less the perfect cell's, with its electrons exchanged at the valence band's top and no reservoir for its atoms. Its nearest atoms are in Å from its middle. An atom's moment is the spin in its share of the cell, which can be a neighbour's dangling bond's. A small v is a vacancy.", "notes_with_values_in_HSE06_unless_they_name_another_method": [], "band_gap_eV": {"HSE06": 2.24, "r2SCAN": 1.84}, "binding_energies": {"at_fixed_charge": [{"reaction": "Cd_Ga(-1) + N_P(0) → Cd_Ga–N_P(-1)", "binding_eV": {"HSE06": 0.45, "r2SCAN": 0.47, "r2SCAN_in_the_large_cell": 0.46}}], "by_fermi_level_in_HSE06": [{"fermi_level": "the valence band's top", "reaction": "Cd_Ga(-1) + N_P(0) → Cd_Ga–N_P(-1)", "binding_eV": {"HSE06": 0.45}}, {"fermi_level": "mid-gap", "reaction": "Cd_Ga(-1) + N_P(0) → Cd_Ga–N_P(-1)", "binding_eV": {"HSE06": 0.45}}, {"fermi_level": "the conduction band's bottom", "reaction": "Cd_Ga(-1) + N_P(0) → Cd_Ga–N_P(-1)", "binding_eV": {"HSE06": 0.45}}], "between_neutral_defects_in_HSE06": {"binding_eV": {"HSE06": 0.45}, "with_their_carriers_in_the_crystal": ["Cd_Ga–N_P(-1)", "Cd_Ga(-1)"]}, "further_apart_in_r2SCAN": {"charge": -1, "about": "Some pairings beyond nearest neighbours, on the nearest pair's kinds of site, each relaxed once at its spin, with no search. A negative energy means that it's bound more strongly.", "pairings": [{"sites_apart_Å": 4.52, "energy_above_the_nearest_pair_eV": {"r2SCAN": 0.52}}]}}, "stable_charges_in_HSE06": [-1], "charge_transition_levels": [], "parts_alone": {"Cd_Ga": {"stable_charges_in_HSE06": [-1], "charge_transition_levels": []}, "N_P": {"stable_charges_in_HSE06": [0], "charge_transition_levels": [], "levels_at_or_just_beyond_an_edge_in_HSE06": [{"transition": "(0/-1)", "above_valence_band_eV": {"HSE06": 2.28, "r2SCAN": 1.89, "r2SCAN_in_the_large_cell": 1.89}, "below_conduction_band_in_HSE06_eV": -0.05}]}}, "states": [{"method": "HSE06, with r²SCAN's change to the finer mesh in its energy", "charge": -1, "stable_for_fermi_levels_eV": [0.0, 2.24], "net_spin_μB": 0, "structure": "One Cd lies 0.31 Å from a 4-fold site of Ga, with 1 N at 2.31 Å and 3 P at 2.53 Å. One N lies on a 4-fold site of P, with 3 Ga at 1.98 Å and 1 Cd at 2.31 Å. Those two atoms are 2.31 Å apart.", "energy_eV": {"HSE06": -4099.417}, "of_which_Kumagai_Oba_correction_eV": 0.102, "nearest_atoms": ["Cd 0.67 0.67 -0.67", "N -0.67 -0.67 0.67", "Ga 0.61 -1.73 1.73", "Ga -1.73 0.61 1.73", "Ga -1.73 -1.73 -0.61", "P -0.57 2.23 -2.23", "P 2.23 -0.57 -2.23", "P 2.23 2.23 0.57"]}], "search": {"charges_tried": [-3, -2, -1, 0, 1], "r2SCAN_relaxations_in_the_small_cell": 226, "r2SCAN_relaxations_in_the_main_cell": 5, "HSE06_relaxations": 1}, "host_crystal": {"lattice": "relaxed in r²SCAN", "primitive_cell_Å": ["2.7255 -2.7255 0.0000", "-2.7255 0.0000 -2.7255", "2.7255 2.7255 0.0000"], "atoms_Å": ["Ga 0.0000 0.0000 0.0000", "P 1.3628 -1.3628 -1.3627"], "static_permittivity_in_r2SCAN_xx_yy_zz": [11.4, 11.4, 11.4], "supercells": {"small": {"atoms": 64, "nearest_image_Å": 10.9}, "main": {"atoms": 216, "nearest_image_Å": 16.4, "matrix": [[-3, -6, -3], [-3, 0, 3], [-3, 0, -3]], "k_point": [0.23, -0.23, -0.25]}, "large": {"atoms": 512, "nearest_image_Å": 21.8}}}, "run_times": ["search of many r²SCAN relaxations, four at a time, in the small cell, 8 runs (64 atoms): 763 to 1,478 s each on 16 vCPUs (AMD EPYC).", "r²SCAN relaxation, in the main cell, 7 runs: 4 to 8 s each on one H100.", "HSE06 band edges, in the primitive cell (2 atoms): 6 s on 32 vCPUs (AMD EPYC).", "r²SCAN band edges, in the primitive cell, 2 runs (2 atoms): 5 to 24 s each on 32 vCPUs (AMD EPYC).", "HSE06 relaxation, in the main cell, 2 runs: 10 to 12 s each on one H100.", "r²SCAN single point, in the main cell on 2×2×2 k-points, 4 runs: 7 s each on one H100.", "r²SCAN single point, in the main cell: 4 s on one H100.", "r²SCAN relaxation, in the large cell, 2 runs: 11 to 16 s each on one H100."]}